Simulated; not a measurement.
{"formula": "LaS2", "space_group": "P2_1/c", "property": "elastic stiffness", "method": {"name": "r²SCAN, from the stresses under strains of about 1% with the atoms relaxed, at 0 K", "program": "dft", "known_error": "In our tests of r²SCAN on semiconductors and insulators without moments, the bulk modulus was typically 6% from the measured one (167 crystals), and the shear modulus 4%, mostly too high (57)."}, "notes": ["The constants are the independent ones, in Voigt's notation, with x along a and y in the plane of a and b.", "The first three moduli are a polycrystal's, as Hill's means of Reuss's and Voigt's bounds, and they give the sound speeds and the Debye temperature. The hydrostatic bulk modulus is a single crystal's, in the limit of zero pressure. The minimum conductivity is Cahill's estimate of what vibrations alone would carry in the same solid fully disordered, at high temperature, and isn't the crystal's.", "An elastically stable crystal can still have unstable vibrations."], "values": {"bulk_modulus_GPa": 73.4, "shear_modulus_GPa": 38.7, "young_modulus_GPa": 98.7, "poisson_ratio": 0.28, "elastically_stable": true, "elastic_constants_GPa": {"C11": 143, "C12": 54.6, "C13": 43.6, "C22": 118, "C23": 44.0, "C33": 122, "C44": 45.9, "C55": 34.7, "C66": 34.8, "C15": 2.0, "C25": 4.9, "C35": 8.0, "C46": 2.8}, "density_g_per_cm3": 4.81, "hydrostatic_bulk_modulus_GPa": 72.6, "bulk_modulus_bounds_GPa": [72.6, 74.2], "shear_modulus_bounds_GPa": [38.2, 39.2], "universal_anisotropy_index": 0.14, "bulk_over_shear_modulus": 1.9, "young_moduli_along_x_y_z_GPa": [113, 90.3, 99.9], "linear_compressibilities_along_x_y_z_per_TPa": [3.51, 4.96, 5.29], "longitudinal_sound_speed_km_per_s": 5.1, "transverse_sound_speed_km_per_s": 2.84, "mean_sound_speed_km_per_s": 3.16, "debye_temperature_K": 329, "minimum_lattice_thermal_conductivity_W_per_m_K": 0.73}, "measured": ["Measured on LaS2 (phase not stated): density 4.77 g/cm³ (pycnometry).", "Measured on LaS2 (tetragonal): density 4.9 g/cm³."], "structure": {"cell": {"a": 8.215, "b": 4.149, "c": 8.226, "beta": 90.08}, "sites": [["La", "4e", 0.2232, 0.2082, 0.3695], ["S", "4e", 0.1347, 0.7352, 0.1261], ["S", "4e", 0.4974, 0.65, 0.3954]], "relaxed_in": "r²SCAN", "starting_structure": "a calculated one from the Materials Project"}, "ground_state": {"method": "r²SCAN", "program": "dft", "energy_above_hull_meV_per_atom": 0, "magnetic_order": "none"}, "notes_on_the_results": {"notes": ["The remaining notes are on the crystal's structure and ground state.", "At its size, the gap in r²SCAN is typically 20 to 40% too narrow, by our tests, and can be under half the real one."]}, "run_times": {"this_property": ["r²SCAN relaxation in a fixed cell for the elastic constants, 8 runs (12 atoms, 192 k-points): from 23 s (5 steps) to 95 s (6 steps) on 16 vCPUs, summing to 6.0 min."]}}